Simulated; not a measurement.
{"material": "amorphous La₀.₈Y₀.₂O₁.₀₉N₀.₂₇ on monolayer MoSe₂", "family": "amorphous insulators on monolayer channels", "design": {"channel": "MoSe2", "host": "La", "guest": "Y", "share": 0.2, "nitrogen": 0.2}, "what": "one periodic stack of amorphous La₀.₈Y₀.₂O₁.₀₉N₀.₂₇ and monolayer MoSe₂, with two interfaces", "formula": "La36Mo12Y9H8N13O52Se24", "method": "A stack is periodic, with one perfect trigonal prismatic sheet of 12 formula units between the two faces of a film of the insulator. The film was melted and quenched alone by the learned potential PET-MAD, with every mass set to 25 u, and four hydrogens on each face, which extra anions balance (two H₂O in an oxide). Restraints kept it within 21 Å, the anions apart, and each hydrogen on an anion near its face. That potential, with D3's dispersion, laid the sheet on the film and set the stack's height. Then r²SCAN+rVV10 relaxed its atoms for up to about eight steps at Γ, and r²SCAN at one other k-point lined up the sheet and the film's middle by the potentials at their atoms. The insulator's edges are medians over 6 cells of the glass alone, which PET-MAD quenched and r²SCAN relaxed. They are from PBE0 with 1/ε∞ of exact exchange, in one snapshot of PET-MAD's zero-point and 300 K vibrations. The sheet is cut from the 2H crystal, as r²SCAN+rVV10 relaxes that. Its edges are the free sheet's in HSE06, each moved as spin–orbit coupling moves r²SCAN's. The code is our DFT code, but for the crystal, the spin–orbit shifts and the glass's ε∞, which are VASP's.", "check_against_measurements": {"summary": "This method failed its check, against 20 barriers for holes by photoemission on MoS₂ and WS₂ of one or more layers. A change of insulator was 1.31 eV off (root mean square), where 0.5 was allowed and predicting no change gives 1.28. The values were 1.0 eV off, and the worst, one each of TiO₂ and ZnO, 2.5 eV. Three changes of channel on silica were 0.95 eV off, against 0.57. Six conduction edges by internal photoemission were from 0.4 eV too low to 1.4 eV too high. These figures are from before hydrogen was tethered to the anions in the melt. The channel's gap, which the barrier for electrons subtracts, is unchecked, as are the density, the permittivity and the bonds.", "properties": {}}, "caveats": ["The barriers rest on the dipoles of the film's faces, which the potential and the assumed amount of hydrogen set, and the standard errors leave that out. The potential feels no long-range field, and nothing keeps a film unpolarised. So a stack's barriers are for the film's middle, between faces whose own can differ by 2 eV. An insulator that is grown on a sheet may meet it quite differently, and its screening of the sheet's gap isn't included.", "A stack has a gap if r²SCAN gives it over 0.3 eV at its one k-point. The others are averaged in, and the mean is unsound if they are the majority.", "By our own rule, a cell is partly crystallised if its cations' strongest Bragg peak is over half a perfect crystal's. Glassy ones have 0.15 to 0.4 of it, and some lie between.", "The hybrid's gaps of these glasses can miss those of real films by about 2 eV either way. Silica's is 9.9 eV against a measured 8.9 (Afanas'ev and Stesmans, 2000).", "The quick quench leaves defects in some films, such as molecules of water, or silicon with under four anions."], "this_stack": {"electron_barrier_ev": null, "hole_barrier_ev": null, "r2scan_gap_at_one_k_point_ev": 0.095}, "mean_of_all_stacks": {"electron_barrier_ev": null, "hole_barrier_ev": null, "percent_with_a_gap": 6.25}, "partly_crystallised": false, "strongest_bragg_peak_of_the_cations": 0.37, "closest_pair_across_without_hydrogen": {"atoms": "Se–O", "angstrom": 3.15}, "hydrogens_on_no_anion": 0, "oxygens_with_two_or_more_hydrogens": 0, "quench_ps": 15.3, "structure_from_learned_potential": {"lattice_angstrom": [[11.46, 0.0, 0.0], [-5.73, 9.924, 0.0], [0.0, 0.0, 25.743]], "sites_fractional": [["Mo", 0.1726, 0.6779, 0.057], ["Se", 0.8394, 0.3443, 0.9912], ["Se", 0.8418, 0.3454, 0.12], ["Mo", 0.3432, 0.0118, 0.0561], ["Se", 0.0072, 0.6779, 0.9917], ["Se", 0.0042, 0.6797, 0.1198], ["Mo", 0.1753, 0.1811, 0.0546], ["Se", 0.8397, 0.8453, 0.9909], ["Se", 0.8398, 0.8463, 0.1196], ["Mo", 0.3427, 0.5134, 0.0554], ["Se", 0.007, 0.1781, 0.9902], ["Se", 0.0094, 0.1792, 0.1187], ["Mo", 0.507, 0.8441, 0.0569], ["Se", 0.1744, 0.5136, 0.9915], ["Se", 0.1748, 0.5098, 0.1187], ["Mo", 0.5086, 0.3476, 0.0563], ["Se", 0.1747, 0.0103, 0.992], ["Se", 0.1761, 0.0153, 0.1177], ["Mo", 0.6741, 0.6788, 0.0556], ["Se", 0.3435, 0.3481, 0.9914], ["Se", 0.3403, 0.3454, 0.1199], ["Mo", 0.8404, 0.012, 0.0554], ["Se", 0.5084, 0.6808, 0.9914], ["Se", 0.508, 0.6777, 0.1204], ["Mo", 0.6741, 0.1785, 0.0566], ["Se", 0.3393, 0.8407, 0.9936], ["Se", 0.3398, 0.8444, 0.1218], ["Mo", 0.8391, 0.5114, 0.0557], ["Se", 0.5093, 0.181, 0.9929], ["Se", 0.5074, 0.18, 0.1209], ["Mo", 0.0054, 0.8451, 0.0554], ["Se", 0.6736, 0.5123, 0.9907], ["Se", 0.6747, 0.5132, 0.1206], ["Mo", 0.0071, 0.3442, 0.0549], ["Se", 0.6715, 0.0112, 0.992], ["Se", 0.6735, 0.0113, 0.1202], ["N", 0.0302, 0.1483, 0.3348], ["La", 0.512, 0.8904, 0.5733], ["O", 0.7855, 0.024, 0.5935], ["O", 0.3552, 0.7069, 0.7407], ["La", 0.2063, 0.5001, 0.7883], ["O", 0.0059, 0.8928, 0.5962], ["O", 0.7269, 0.2868, 0.6608], ["O", 0.2747, 0.0982, 0.314], ["O", 0.0424, 0.2581, 0.7737], ["La", 0.286, 0.9964, 0.2401], ["La", 0.5633, 0.0748, 0.704], ["N", 0.3906, 0.9968, 0.8868], ["O", 0.8325, 0.2643, 0.3604], ["La", 0.5375, 0.7031, 0.6979], ["La", 0.2386, 0.8465, 0.8012], ["O", 0.2995, 0.3266, 0.8281], ["La", 0.1558, 0.5502, 0.5328], ["La", 0.0941, 0.0107, 0.3967], ["Y", 0.9776, 0.6941, 0.2601], ["N", 0.0463, 0.494, 0.452], ["Y", 0.3825, 0.979, 0.3518], ["La", 0.1736, 0.6765, 0.6744], ["Y", 0.8379, 0.0787, 0.776], ["O", 0.8783, 0.4917, 0.303], ["O", 0.133, 0.1389, 0.6654], ["O", 0.5218, 0.4305, 0.3202], ["O", 0.3811, 0.3552, 0.5882], ["O", 0.5253, 0.2954, 0.8559], ["N", 0.3188, 0.6914, 0.8493], ["La", 0.8137, 0.3504, 0.4695], ["La", 0.536, 0.256, 0.5791], ["O", 0.5321, 0.2067, 0.391], ["La", 0.0194, 0.5999, 0.3776], ["La", 0.235, 0.3719, 0.6474], ["N", 0.4188, 0.4556, 0.7197], ["La", 0.2534, 0.2592, 0.5156], ["La", 0.1689, 0.1564, 0.7581], ["N", 0.5163, 0.0596, 0.2804], ["O", 0.9007, 0.4436, 0.5502], ["N", 0.8369, 0.0952, 0.2357], ["La", 0.5425, 0.5841, 0.5507], ["N", 0.049, 0.9084, 0.2283], ["N", 0.1916, 0.7929, 0.2986], ["Y", 0.9202, 0.9751, 0.278], ["N", 0.5129, 0.9319, 0.4045], ["O", 0.7599, 0.7267, 0.6737], ["O", 0.8539, 0.914, 0.4226], ["O", 0.1484, 0.8582, 0.7168], ["O", 0.6049, 0.699, 0.7881], ["O", 0.5997, 0.8051, 0.5093], ["N", 0.7072, 0.0036, 0.8485], ["Y", 0.6264, 0.6696, 0.3143], ["Y", 0.799, 0.7008, 0.4336], ["La", 0.8525, 0.9688, 0.5114], ["O", 0.9432, 0.968, 0.7468], ["O", 0.1955, 0.3833, 0.2401], ["O", 0.2644, 0.2762, 0.4104], ["O", 0.1108, 0.3299, 0.5625], ["O", 0.4375, 0.1827, 0.6711], ["O", 0.6843, 0.9552, 0.7141], ["O", 0.656, 0.4902, 0.5983], ["O", 0.0824, 0.0425, 0.4883], ["O", 0.9271, 0.6024, 0.6781], ["O", 0.2727, 0.9843, 0.4289], ["O", 0.3183, 0.0638, 0.5502], ["Y", 0.5196, 0.821, 0.8118], ["O", 0.7164, 0.9007, 0.3127], ["La", 0.8855, 0.6463, 0.5932], ["O", 0.1237, 0.7147, 0.5832], ["O", 0.1908, 0.0194, 0.8195], ["La", 0.2671, 0.2943, 0.3122], ["La", 0.4445, 0.7231, 0.4416], ["La", 0.7529, 0.0375, 0.3853], ["O", 0.7897, 0.7107, 0.5169], ["La", 0.2319, 0.9989, 0.6389], ["La", 0.2659, 0.6309, 0.2703], ["La", 0.8946, 0.7268, 0.741], ["O", 0.0644, 0.5874, 0.7692], ["O", 0.3531, 0.5077, 0.4932], ["La", 0.8843, 0.2745, 0.603], ["La", 0.5054, 0.3979, 0.4147], ["O", 0.7215, 0.4958, 0.7581], ["La", 0.5271, 0.4773, 0.8088], ["O", 0.871, 0.169, 0.4625], ["O", 0.5895, 0.6415, 0.3994], ["N", 0.1533, 0.4776, 0.3385], ["Y", 0.6135, 0.9463, 0.2516], ["O", 0.4727, 0.9885, 0.7876], ["La", 0.477, 0.0696, 0.4675], ["La", 0.0776, 0.323, 0.4102], ["O", 0.5022, 0.3133, 0.4953], ["La", 0.6615, 0.3079, 0.3204], ["La", 0.6246, 0.1642, 0.8474], ["La", 0.1477, 0.8704, 0.5082], ["La", 0.589, 0.4186, 0.684], ["La", 0.9649, 0.3234, 0.2815], ["O", 0.4005, 0.916, 0.6445], ["O", 0.8416, 0.744, 0.3054], ["La", 0.3111, 0.1709, 0.8815], ["O", 0.0142, 0.7752, 0.4273], ["O", 0.4935, 0.717, 0.2641], ["O", 0.4413, 0.663, 0.6112], ["O", 0.3439, 0.808, 0.5058], ["La", 0.8937, 0.9632, 0.655], ["Y", 0.8873, 0.4148, 0.7245], ["O", 0.7687, 0.4931, 0.4145], ["O", 0.6308, 0.1411, 0.5392], ["O", 0.048, 0.5461, 0.2242], ["N", 0.0564, 0.4277, 0.6684], ["O", 0.7502, 0.2188, 0.7695], ["H", 0.8592, 0.1225, 0.1977], ["H", 0.0181, 0.9139, 0.1918], ["H", 0.0523, 0.532, 0.1876], ["H", 0.202, 0.363, 0.2042], ["H", 0.3732, 0.9955, 0.9258], ["H", 0.3988, 0.9117, 0.8845], ["H", 0.7433, 0.976, 0.8797], ["H", 0.2984, 0.6747, 0.8881]]}, "structure_after_r2scan": {"lattice_angstrom": [[11.46, 0.0, 0.0], [-5.73, 9.924, 0.0], [0.0, 0.0, 25.743]], "sites_fractional": [["Mo", 0.1946, 0.6865, 0.0572], ["Se", 0.8628, 0.3526, 0.9925], ["Se", 0.8635, 0.352, 0.1213], ["Mo", 0.3674, 0.0209, 0.0568], ["Se", 0.0289, 0.6861, 0.9922], ["Se", 0.028, 0.6888, 0.1216], ["Mo", 0.1978, 0.1889, 0.0561], ["Se", 0.8618, 0.8528, 0.9917], ["Se", 0.8605, 0.8527, 0.1213], ["Mo", 0.3646, 0.521, 0.0563], ["Se", 0.0293, 0.186, 0.9915], ["Se", 0.031, 0.1864, 0.1206], ["Mo", 0.5294, 0.8514, 0.0571], ["Se", 0.1968, 0.5213, 0.9921], ["Se", 0.1985, 0.5202, 0.1202], ["Mo", 0.5313, 0.3534, 0.0573], ["Se", 0.1964, 0.0178, 0.9938], ["Se", 0.1987, 0.0217, 0.1196], ["Mo", 0.6964, 0.6864, 0.0565], ["Se", 0.3667, 0.356, 0.9924], ["Se", 0.3638, 0.3538, 0.1213], ["Mo", 0.8624, 0.019, 0.0566], ["Se", 0.5307, 0.6871, 0.9918], ["Se", 0.5302, 0.6853, 0.1216], ["Mo", 0.696, 0.1854, 0.0574], ["Se", 0.363, 0.8509, 0.9932], ["Se", 0.3628, 0.8523, 0.1223], ["Mo", 0.8637, 0.5201, 0.0571], ["Se", 0.5336, 0.1891, 0.9928], ["Se", 0.5308, 0.187, 0.1224], ["Mo", 0.0269, 0.8518, 0.0568], ["Se", 0.6973, 0.5194, 0.9924], ["Se", 0.6975, 0.5207, 0.1218], ["Mo", 0.0307, 0.3531, 0.0562], ["Se", 0.6952, 0.0188, 0.9928], ["Se", 0.6948, 0.0174, 0.1216], ["N", 0.0194, 0.1422, 0.335], ["La", 0.5033, 0.8737, 0.5731], ["O", 0.7662, 0.9932, 0.5983], ["O", 0.35, 0.7165, 0.7401], ["La", 0.2034, 0.5225, 0.7914], ["O", 0.9806, 0.8871, 0.5949], ["O", 0.7379, 0.2582, 0.6497], ["O", 0.2662, 0.088, 0.3153], ["O", 0.0218, 0.2939, 0.7581], ["La", 0.2821, 0.9834, 0.2437], ["La", 0.5646, 0.0686, 0.6954], ["N", 0.3765, 0.0118, 0.8848], ["O", 0.8415, 0.2717, 0.3686], ["La", 0.531, 0.6936, 0.7019], ["La", 0.2341, 0.8724, 0.794], ["O", 0.2612, 0.3327, 0.8325], ["La", 0.1304, 0.5384, 0.5394], ["La", 0.0934, 0.0051, 0.3968], ["Y", 0.9734, 0.6859, 0.2594], ["N", 0.0441, 0.4961, 0.4537], ["Y", 0.3935, 0.986, 0.3549], ["La", 0.1876, 0.6889, 0.6708], ["Y", 0.8282, 0.0958, 0.7782], ["O", 0.8809, 0.4851, 0.3009], ["O", 0.1301, 0.1414, 0.6634], ["O", 0.5142, 0.4285, 0.3215], ["O", 0.3774, 0.3426, 0.5848], ["O", 0.4937, 0.3032, 0.8649], ["N", 0.3023, 0.7259, 0.8467], ["La", 0.7975, 0.351, 0.4631], ["La", 0.5491, 0.2596, 0.5805], ["O", 0.5325, 0.2001, 0.3915], ["La", 0.0245, 0.5974, 0.3767], ["La", 0.237, 0.3789, 0.6401], ["N", 0.4102, 0.4512, 0.7239], ["La", 0.2483, 0.2388, 0.5138], ["La", 0.1631, 0.1868, 0.7548], ["N", 0.5098, 0.0515, 0.2784], ["O", 0.8718, 0.4312, 0.547], ["N", 0.8361, 0.0834, 0.234], ["La", 0.5388, 0.5717, 0.5512], ["N", 0.0391, 0.8956, 0.2254], ["N", 0.1833, 0.7811, 0.2964], ["Y", 0.9145, 0.9646, 0.28], ["N", 0.5133, 0.9252, 0.4063], ["O", 0.7562, 0.7243, 0.6851], ["O", 0.8523, 0.9089, 0.425], ["O", 0.1263, 0.8498, 0.7095], ["O", 0.5689, 0.699, 0.7962], ["O", 0.5923, 0.7877, 0.5112], ["N", 0.6934, 0.0384, 0.8495], ["Y", 0.6195, 0.6646, 0.314], ["Y", 0.796, 0.6955, 0.429], ["La", 0.8518, 0.9355, 0.5186], ["O", 0.9458, 0.0033, 0.7523], ["O", 0.1865, 0.3724, 0.2398], ["O", 0.253, 0.2572, 0.4106], ["O", 0.1088, 0.3147, 0.5507], ["O", 0.4416, 0.1809, 0.6695], ["O", 0.6614, 0.9419, 0.7288], ["O", 0.6472, 0.4893, 0.6063], ["O", 0.0778, 0.0238, 0.4887], ["O", 0.8694, 0.5531, 0.681], ["O", 0.2746, 0.9761, 0.429], ["O", 0.318, 0.0605, 0.5472], ["Y", 0.5132, 0.8462, 0.8086], ["O", 0.7143, 0.8974, 0.3148], ["La", 0.8755, 0.6352, 0.5949], ["O", 0.1114, 0.7145, 0.5836], ["O", 0.1922, 0.0448, 0.8124], ["La", 0.26, 0.2878, 0.314], ["La", 0.4353, 0.7109, 0.443], ["La", 0.753, 0.0314, 0.3916], ["O", 0.7863, 0.6933, 0.5137], ["La", 0.2274, 0.006, 0.6353], ["La", 0.2609, 0.6206, 0.271], ["La", 0.8875, 0.6931, 0.7448], ["O", 0.0545, 0.5843, 0.7584], ["O", 0.3856, 0.4851, 0.4825], ["La", 0.859, 0.2324, 0.5811], ["La", 0.4944, 0.4002, 0.4185], ["O", 0.6895, 0.4969, 0.7732], ["La", 0.5013, 0.4842, 0.8151], ["O", 0.8537, 0.1659, 0.4724], ["O", 0.5879, 0.642, 0.3976], ["N", 0.1584, 0.4707, 0.3404], ["Y", 0.6119, 0.9404, 0.254], ["O", 0.4588, 0.0081, 0.7796], ["La", 0.4785, 0.0685, 0.4706], ["La", 0.0709, 0.3201, 0.4171], ["O", 0.5436, 0.3145, 0.4932], ["La", 0.6636, 0.3264, 0.3246], ["La", 0.601, 0.1887, 0.835], ["La", 0.146, 0.8553, 0.5048], ["La", 0.5921, 0.4137, 0.6926], ["La", 0.9598, 0.3094, 0.2873], ["O", 0.3839, 0.9035, 0.6429], ["O", 0.8354, 0.7352, 0.3054], ["La", 0.2784, 0.1716, 0.8826], ["O", 0.011, 0.7681, 0.4239], ["O", 0.4916, 0.714, 0.2617], ["O", 0.4221, 0.6401, 0.614], ["O", 0.3336, 0.7901, 0.5074], ["La", 0.8905, 0.9558, 0.6627], ["Y", 0.9095, 0.3904, 0.7089], ["O", 0.7577, 0.4887, 0.4044], ["O", 0.6193, 0.1148, 0.5461], ["O", 0.0474, 0.5418, 0.222], ["N", 0.074, 0.4495, 0.6459], ["O", 0.7361, 0.2261, 0.7599], ["H", 0.8732, 0.1326, 0.1997], ["H", 0.0303, 0.9452, 0.194], ["H", 0.0463, 0.5097, 0.1875], ["H", 0.1832, 0.3464, 0.2039], ["H", 0.3847, 0.0267, 0.924], ["H", 0.3664, 0.9179, 0.8823], ["H", 0.7125, 0.0136, 0.8855], ["H", 0.2849, 0.714, 0.8862]]}, "definitions": "The barrier for holes is the channel's valence edge less the insulator's, and that for electrons is the insulator's conduction edge less the channel's. By our own rule, the glass's valence edge passes over one filled level for every 20 anions, which in oxides usually puts it 0.2 to 0.7 eV under the highest, and with nitrogen can put it further. Its conduction edge passes over up to as many empty levels that are spread over fewer than ten atoms.", "notes_on_the_results": {"why_null": "Most of this design's stacks have no gap, so charge can cross their interfaces and pin the line-up. The mean barriers are left null, as are those of each stack with no gap."}, "run_times": ["r²SCAN and HSE06 on the channel in our DFT code, 2 runs (3 to 12 atoms): 10 to 58 s each on 16 vCPUs (AMD EPYC).", "melt, quench and vibrations of the glass with PET-MAD, 6 runs (92 atoms): 670 to 2,050 s each on 4 vCPUs (AMD EPYC, Intel Xeon).", "r²SCAN relaxation of the glass in our DFT code, 6 runs (92 atoms): 387 to 1,083 s each on 16 vCPUs (AMD EPYC, Intel Xeon).", "levels of the glass in our DFT code, once with HSE06 and twice with dielectric-dependent PBE0, 6 runs (92 atoms): 293 to 588 s each on 16 vCPUs (AMD EPYC, Intel Xeon).", "melt and quench of the film with PET-MAD, 16 runs (118 atoms): 1,355 to 2,340 s each on 4 vCPUs (AMD EPYC).", "relaxation of the sheet on the film with PET-MAD and D3, 16 runs (154 atoms): 227 to 676 s each on 4 vCPUs (AMD EPYC, Intel Xeon).", "r²SCAN+rVV10 relaxation of the stack in our DFT code, 16 runs (154 atoms): 108 to 465 s each on 16 vCPUs (AMD EPYC, Intel Xeon)."]}